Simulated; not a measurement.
{"formula": "BaMn2P2", "space_group": "I4/mmm", "property": "relaxed structure and ground state", "method": {"name": "rVV10", "program": "VASP 6.6.1", "in_general": "The crystal is relaxed with density functional theory in VASP, a plane-wave PAW code, using rVV10, a nonlocal van der Waals functional, with spin. DFT starts from a learned potential's guess (PET-MAD or PET-OMat) where that lies near the starting structure, and from the starting structure too where the guess goes far. A few collinear magnetic orders are tried wherever a moment survives, and the relaxation keeps the starting symmetry unless such an order lowers it. All this is at 0 K, for perfectly ordered crystals, without zero-point energy, spin–orbit coupling or a Hubbard U. VASP gives the energies, forces and stresses, and our own optimiser moves the atoms and the cell, with the stress corrected for the finite cutoff.", "caveats": ["This functional's exchange is a GGA's, which makes a magnetic insulator's gap far too narrow, or closes it. In our test rev-vdW-DF2 gave NiCl₂ 1.0 eV, where HSE06 gave 4.2."]}, "notes": ["This functional's exchange is a GGA's, which makes a magnetic insulator's gap far too narrow, or closes it. In our test rev-vdW-DF2 gave NiCl₂ 1.0 eV, where HSE06 gave 4.2."], "structure": {"cell": {"a": 3.815, "c": 12.95}, "sites": [["Ba", "2a", 0, 0, 0], ["Mn", "4d", 0, 0.5, 0.25], ["P", "4e", 0, 0, 0.3483]], "relaxed_in": "rVV10", "starting_structure": "a measured one from the Crystallography Open Database", "before_relaxation": {"space_group": "I4/mmm", "cell": {"a": 4.037, "c": 13.061}, "sites": [["Ba", "2a", 0, 0, 0], ["Mn", "4d", 0, 0.5, 0.25], ["P", "4e", 0, 0, 0.357]]}}, "values": {"volume_Å3_per_atom": 18.85, "density_g_per_cm3": 5.45, "formation_energy_eV_per_atom": -0.77, "band_gap_eV": 0.0, "magnetic_order": "ferromagnetic", "net_spin_moment_μB_per_formula_unit": 2.88, "largest_atomic_spin_moment_μB": 1.47}, "measured": ["The calculation began from the structure of COD 7221162 (Zeitschrift fuer Naturforschung, Teil B. Anorganische Chemie, Organische Chemie (33,1978-41,1986) 35 141 1980)."], "notes_on_the_results": {"notes": ["Relaxed BaMn₂P₂: space group I4/mmm, 5 atoms in the primitive cell, 18.85 Å³ per atom, 5.45 g/cm³", "Neighbours: Ba has 8 P at 3.34 Å [BaP₈ cube]. Mn has 4 P at 2.29 Å and 4 Mn at 2.70 Å [MnP₄ tetrahedron]. P has 4 Mn at 2.29 Å and 4 Ba at 3.34 Å. The shortest Ba–Mn distance is 3.76 Å and Ba–Ba 3.82 Å.", "Formation energy: −0.770 eV per atom, from bcc Ba (space group Im-3m), antiferromagnetic γ-Mn (space group I4/mmm, not its usual form) and black P (space group Cmce; measured enthalpies usually start from red P or else from white P, which lies higher).", "Magnetism: ferromagnetic, with a net moment of 2.88 μB per formula unit (μ₀M = 0.356 T). The moments within atomic spheres, whose radii are about 0.4 of each atom's shortest bond and so grow with it, are Ba −0.04, Mn 1.47, P −0.07 μB.", "This is the lowest state found from 14 collinear starts. On the structure relaxed from parallel spins, rougher runs with fewer k-points give the states these energies in meV per Mn, by the share of Mn–Mn pairs that are opposed: parallel, 0; none at 2.70 Å and all at 6.48 Å, +12.6; 1/4 at 2.70 Å and none at 6.48 Å, +40; half at 2.70 Å and half at 6.48 Å, +41; all at 2.70 Å and all at 6.48 Å (2.1 μB on Mn), +73. With each relaxed and with the full k-points, the best other state lies 10.6 meV per Mn higher. The list leaves out further states, from +81 up.", "Band gap (rVV10): none, so it is a metal. The density of states at the Fermi level, averaged over about 0.1 eV, is 0.56 per eV per atom. Its spin polarisation is 34%, in favour of the minority spin."]}, "run_times": {"this_calculation": ["The learned potential PET-OMat, first guess at the structure, which DFT may not use (5 atoms): 7 s on 4 vCPUs (AMD EPYC).", "VASP, rVV10 single point, 20 runs: from 19 s (5 atoms, 243 k-points, light settings) to 2.6 min (10 atoms, 256 k-points, spin-polarised) on 16 vCPUs, summing to 28 min.", "VASP, rVV10 single point (20 atoms, 108 k-points, spin-polarised, light settings): 4.0 min on 32 vCPUs (AMD EPYC).", "The learned potential PET-OMat, finite-difference Hessian to precondition DFT's relaxation, 3 runs: from 9 s (5 atoms) to 10 s (10 atoms) on 4 vCPUs (AMD EPYC), summing to 29 s.", "VASP, rVV10 relaxation, 3 runs (spin-polarised): from 2.4 min (5 atoms, 243 k-points, 4 steps) to 11 min (10 atoms, 120 k-points, 4 steps) on 16 vCPUs, summing to 17 min.", "VASP, rVV10 single point with band energies (5 atoms, 512 k-points, bands at 127 k-points, spin-polarised): 1.8 min on 16 vCPUs (Intel Xeon).", "Together these used 15 vCPU-hours."]}}